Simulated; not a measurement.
{"formula": "AgIn3Sn", "space_group": "Fmmm", "property": "orbital make-up of the electronic states", "method": {"name": "r²SCAN, with Löwdin's projections of the states", "program": "our DFT code", "known_error": "In our tests on 61 crystals, our DFT code and VASP agreed within 0.05 eV on a centre and 1 point on a share nine times in ten, but another choice of orbitals often changes a share by 10 to 60% of itself, and typically moves a centre by 0.1 eV, or by 0.3 for an early metal's d and 0.7 for a metal's p."}, "notes": ["Our DFT code projects the states on free atoms' orbitals, made orthogonal by Löwdin's method, and our own script averages over energy, so counts and shares are approximate.", "A shell's centre is the mean energy of the middle 80% of its filled states, over all its element's atoms, and its marks are the means around their 10% and 90% points. Its count includes its share of the bonds, so a formally empty shell has one too.", "Energies are from the Fermi level, and states are counted down to −12 eV, or −17 for In 5s, In 5p, Sn 5s and Sn 5p. A shell may have gaps between its marks, so its centre is a mean and needn't be a level. Weight in a distant band can pull a mark far out, and the centre too.", "Densities of states are of both spins, and are converged to about 5%, except beside narrow peaks and in dips. Those at the Fermi level are averaged over about 0.1 eV, so beside a steep edge they take in its tail.", "The rest of the states lies in shells that aren't named, such as most elements' outer s, or in no orbital, as between the atoms. Most metals' empty p shells aren't projected on, so their neighbours' counts and shares take in part of that weight.", "These states are calculated without spin–orbit coupling, which would split In 5p and Sn 5p.", "The remaining notes are on the crystal's structure and ground state.", "r²SCAN puts grey tin, the reference for Sn, about 0.1 eV per atom too far below white tin, the metal (against the real difference in Mehl et al., arXiv:2010.07168). So a metal's formation energy can be about 0.1 eV too high for each Sn atom, as our fit to measured intermetallics also finds, with a wide scatter. That changes its energy above the hull only where elemental Sn is a competing phase."], "structure": {"cell": {"a": 6.327, "b": 9.389, "c": 17.12}, "sites": [["Ag", "8f", 0.25, 0.25, 0.25], ["In", "8i", 0, 0, 0.2205], ["In", "16m", 0, 0.2392, 0.4005], ["Sn", "8g", 0.2416, 0, 0]], "relaxed_in": "r²SCAN", "starting_structure": "a calculated one from the Alexandria database"}, "values": {"filled_shells": {"Ag 4d": {"electrons_per_atom": 9.8, "centre_eV": -5.47, "lower_mark_eV": -6.3, "upper_mark_eV": -4.5}, "In 5s": {"electrons_per_atom": 1.3, "centre_eV": -4.98, "lower_mark_eV": -8.3, "upper_mark_eV": -1.0}, "In 5p": {"electrons_per_atom": 1.9, "centre_eV": -3.48, "lower_mark_eV": -7.9, "upper_mark_eV": -0.5}, "Sn 5s": {"electrons_per_atom": 1.6, "centre_eV": -6.52, "lower_mark_eV": -9.8, "upper_mark_eV": -1.8}, "Sn 5p": {"electrons_per_atom": 2.3, "centre_eV": -3.22, "lower_mark_eV": -7.7, "upper_mark_eV": -0.6}}, "states_at_the_fermi_level_per_eV_per_atom": 0.4, "mean_states_per_eV_per_atom_in_ranges_from_the_fermi_level": {"−1.5 to 0 eV": 0.41, "−0.3 to 0 eV": 0.41, "0 to 0.3 eV": 0.42, "0 to 1.5 eV": 0.45}, "shares_at_the_fermi_level_percent": {"In 5p": 48, "In 5s": 19, "Sn 5p": 19, "Sn 5s": 5, "Ag 4d": 3, "the rest": 6}, "states_at_the_fermi_level_per_eV_per_atom_of_its_element": {"Ag 4d": 0.06, "In 5s": 0.13, "In 5p": 0.33, "Sn 5s": 0.1, "Sn 5p": 0.38}}, "ground_state": {"method": "r²SCAN", "program": "our DFT code", "energy_above_hull_meV_per_atom": 120, "magnetic_order": "none"}, "notes_on_the_results": {"notes": ["Within 1.5 eV of the Fermi level the density of states, per eV and atom and averaged over about 0.1 eV, is highest (0.50) at +0.90 eV. Within 1.5 eV of the Fermi level it is lowest (0.36) at −1.00 eV."]}, "run_times": {"this_property": ["Our DFT code, r²SCAN single point with density of states (10 atoms, 7×7×7 k-mesh, 13×13×13 k-mesh for the density of states): 76 s on 16 vCPUs (Intel Xeon)."]}}